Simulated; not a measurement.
{"formula": "NaAg2RhCl8", "space_group": "P-1", "property": "orbital make-up of the electronic states", "method": {"name": "r²SCAN+rVV10, with Löwdin's projections of the states", "program": "our DFT code", "known_error": "In our tests on 61 crystals, our DFT code and VASP agreed within 0.05 eV on a centre and 1 point on a share nine times in ten, but another choice of orbitals often changes a share by 10 to 60% of itself, and typically moves a centre by 0.1 eV, or by 0.3 for an early metal's d and 0.7 for a metal's p."}, "notes": ["Our DFT code projects the states on free atoms' orbitals, made orthogonal by Löwdin's method, and our own script averages over energy, so counts and shares are approximate.", "A shell's centre is the mean energy of the middle 80% of its filled states, over all its element's atoms, and its marks are the means around their 10% and 90% points. Its count includes its share of the bonds, so a formally empty shell has one too.", "Energies are from the valence-band top, and states are counted down to −12 eV, or −17 for Cl 3p. A shell may have gaps between its marks, so its centre is a mean and needn't be a level. Weight in a distant band can pull a mark far out, and the centre too.", "The shares of the highest filled and the lowest empty state are means over any states that are degenerate with them. Those within 0.3 eV can differ, since a flatter band nearby can outweigh that state.", "The rest of the states lies in shells that aren't named, such as most elements' outer s, or in no orbital, as between the atoms. Most metals' empty p shells aren't projected on, so their neighbours' counts and shares take in part of that weight.", "The remaining notes are on the crystal's structure and ground state.", "Without a U, the gap in r²SCAN+rVV10 of a compound with moments on an open d shell can be several times too narrow.", "r²SCAN+rVV10 can choose the wrong magnetic order, or give one to a crystal that really has none."], "values": {"filled_shells": {"Ag 4d": {"electrons_per_atom": 9.6, "centre_eV": -3.19, "lower_mark_eV": -4.8, "upper_mark_eV": -1.2}, "Rh 4d": {"electrons_per_atom": 7.6, "centre_eV": -2.37, "lower_mark_eV": -4.9, "upper_mark_eV": -0.4}, "Cl 3p": {"electrons_per_atom": 5.4, "centre_eV": -2.66, "lower_mark_eV": -4.8, "upper_mark_eV": -0.7}}, "shares_within_0.3_eV_of_the_valence_band_top_percent": {"Cl 3p": 61, "Ag 4d": 22, "Rh 4d": 15, "the rest": 2}, "shares_within_0.3_eV_of_the_conduction_band_bottom_percent": {"Cl 3p": 61, "Ag 4d": 33, "Rh 4d": 4, "the rest": 2}, "shares_of_the_highest_filled_state_percent": {"Cl 3p": 66, "Ag 4d": 22, "Rh 4d": 11, "the rest": 1}, "shares_of_the_lowest_empty_state_percent": {"Cl 3p": 59, "Ag 4d": 35, "Rh 4d": 3, "the rest": 3}}, "structure": {"cell": {"a": 5.915, "b": 6.359, "c": 7.751, "alpha": 92.56, "beta": 93.21, "gamma": 108.54}, "sites": [["Na", "1a", 0, 0, 0], ["Ag", "2i", 0.0025, 0.4885, 0.7516], ["Rh", "1b", 0, 0, 0.5], ["Cl", "2i", 0.2255, 0.2388, 0.306], ["Cl", "2i", 0.2467, 0.224, 0.7318], ["Cl", "2i", 0.2467, 0.7776, 0.4799], ["Cl", "2i", 0.2714, 0.7251, 0.9786]], "relaxed_in": "r²SCAN+rVV10", "starting_structure": "a calculated one from the Alexandria database"}, "ground_state": {"method": "r²SCAN+rVV10", "program": "our DFT code", "energy_above_hull_meV_per_atom": 18, "magnetic_order": "antiferromagnetic"}, "run_times": {"this_property": ["Our DFT code, r²SCAN+rVV10 single point with density of states (12 atoms, 120 k-points, 630-point k-mesh for the density of states, spin-polarised): 4.0 min on 16 vCPUs (Intel Xeon)."]}}